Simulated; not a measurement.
{"formula": "ZnIn2S4", "space_group": "Fd-3m", "property": "orbital make-up of the electronic states", "method": {"name": "r²SCAN, with Löwdin's projections of the states", "program": "our DFT code", "known_error": "In our tests on 61 crystals, our DFT code and VASP agreed within 0.05 eV on a centre and 1 point on a share nine times in ten, but another choice of orbitals often changes a share by 10 to 60% of itself, and typically moves a centre by 0.1 eV, or by 0.3 for an early metal's d and 0.7 for a metal's p."}, "notes": ["Our DFT code projects the states on free atoms' orbitals, made orthogonal by Löwdin's method, and our own script averages over energy, so counts and shares are approximate.", "A shell's centre is the mean energy of the middle 80% of its filled states, over all its element's atoms, and its marks are the means around their 10% and 90% points. Its count includes its share of the bonds, so a formally empty shell has one too.", "In our tests against measurement (in arXiv:1505.05245 and arXiv:2007.11150), r²SCAN put the d states of Zn and Cd 1.6 to 3.2 eV too high.", "Energies are from the valence-band top, and states are counted down to −17 eV. A shell may have gaps between its marks, so its centre is a mean and needn't be a level. Weight in a distant band can pull a mark far out, and the centre too.", "The shares of the highest filled and the lowest empty state are means over any states that are degenerate with them. Those within 0.3 eV can differ, since a flatter band nearby can outweigh that state.", "The rest of the states lies in shells that aren't named, such as most elements' outer s, or in no orbital, as between the atoms. At the lowest empty state it is so large that the named shells are a poor description. Most metals' empty p shells aren't projected on, so their neighbours' counts and shares take in part of that weight.", "These states are calculated without spin–orbit coupling, which would split In 5p.", "The remaining notes are on the crystal's structure and ground state.", "The gap in r²SCAN is typically 20 to 30% too narrow, by our tests."], "values": {"filled_shells": {"Zn 3d": {"electrons_per_atom": 10.0, "centre_eV": -6.14, "lower_mark_eV": -6.4, "upper_mark_eV": -5.5}, "In 5s": {"electrons_per_atom": 0.9, "centre_eV": -5.8, "lower_mark_eV": -12.7, "upper_mark_eV": -3.2}, "In 5p": {"electrons_per_atom": 1.5, "centre_eV": null, "lower_mark_eV": null, "upper_mark_eV": -1.3}, "S 3p": {"electrons_per_atom": 4.8, "centre_eV": -2.09, "lower_mark_eV": -5.1, "upper_mark_eV": -0.3}}, "shares_within_0.3_eV_of_the_valence_band_top_percent": {"S 3p": 96, "Zn 3d": 1, "In 5p": 1, "the rest": 2}, "shares_within_0.3_eV_of_the_conduction_band_bottom_percent": {"In 5s": 39, "S 3p": 22, "In 5p": 1, "the rest": 38}, "shares_of_the_highest_filled_state_percent": {"S 3p": 97, "Zn 3d": 1, "the rest": 2}, "shares_of_the_lowest_empty_state_percent": {"In 5s": 34, "the rest": 66}}, "structure": {"origin_choice": 2, "cell": {"a": 10.641}, "sites": [["Zn", "8a", 0.125, 0.125, 0.125], ["In", "16d", 0.5, 0.5, 0.5], ["S", "32e", 0.2541, 0.2541, 0.2541]], "relaxed_in": "r²SCAN", "starting_structure": "a calculated one from the Materials Project"}, "ground_state": {"method": "r²SCAN", "program": "our DFT code", "energy_above_hull_meV_per_atom": 0, "magnetic_order": "none"}, "notes_on_the_results": {"notes": ["Part of In 5p lies far down, among the s bands, which pull its lower mark down to −12.7 eV, and can pull its centre too, which comes out at −6.03 eV, so neither is given as a value."]}, "run_times": {"this_property": ["Our DFT code, r²SCAN single point with density of states (14 atoms, 4×4×4 k-mesh, 9×9×9 k-mesh for the density of states): 6 s on 16 vCPUs (AMD EPYC)."]}}